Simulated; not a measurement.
{"formula": "Ba2Pt3SbO12", "space_group": "R-3m", "property": "magnetocrystalline anisotropy and orbital moments", "method": {"name": "r²SCAN with spin–orbit coupling, by second variation with a local stand-in for r²SCAN's exchange–correlation kernel in the spins' response", "program": "dft", "known_error": "On 20 ferromagnetic metals in our tests, given their measured structures and orders, it had the measured easy direction for 15 and the anisotropy constant within a factor of two for 10, but another order can reverse its sign."}, "notes": ["These values belong to the calculated collinear order, which may well not be the real one, and another order would have others.", "The finest k-mesh has 1,568 points, with 142 empty bands and a smearing of 0.1 eV.", "An element's sites are numbered as they come in the structure.", "The remaining notes are on the crystal's structure and ground state.", "Without a U, r²SCAN can turn an insulating oxide or halide with moments into a metal.", "The magnetic orders were compared without spin–orbit coupling, which is strong on Pt, and can change which is lowest.", "r²SCAN can give a metal moments that are too large, or that the real one lacks, and can choose the wrong order."], "values": {"anisotropy_constant_MJ_per_m3": null}, "structure": {"cell": {"a": 7.027, "c": 17.727}, "sites": [["Ba", "6c", 0, 0, 0.3751], ["Pt", "9d", 0.5, 0, 0.5], ["Sb", "3a", 0, 0, 0], ["O", "18h", 0.1407, 0.8593, 0.1919], ["O", "18h", 0.1406, 0.8594, 0.9439]], "relaxed_in": "r²SCAN", "starting_structure": "a calculated one from the Alexandria database"}, "ground_state": {"method": "r²SCAN", "program": "dft", "energy_above_hull_meV_per_atom": 78, "magnetic_order": "ferromagnetic"}, "notes_on_the_results": {"notes": ["None of the figures below is given as a value, since it is an oxide or a halide that comes out as a metal, which is often false and then spoils the anisotropy.", "Spin–orbit coupling is added to the collinear state by second variation. In r²SCAN the spin moments within atomic spheres are Pt 0.30, O1 0.23, O2 0.05 μB. The net spin moment gives μ₀M = 0.14 T.", "The spins come out lying in the plane at right angles to c. Along c they cost 0.136 meV per magnetic atom more, so K = −0.26 MJ/m³, to within about 0.57 from the k-points and their smearing.", "Orbital moments within atomic spheres, in second variation, with the spins along c and then along a, and positive where parallel to the atom's spin: Pt 0.064 and 0.084; O1 0.008 and 0.024; O2 0.002 and 0.004 μB.", "The remaining notes are on the crystal's structure and ground state.", "Spin–orbit coupling takes the ground state's density of states at the Fermi level from 0.28 to 0.36 per eV per atom."]}, "run_times": {"this_property": ["r²SCAN single point with force-theorem magnetic anisotropy, 2 runs (18 atoms, 196 k-points, spin-polarised): 43 s and 3.6 min (1,568-point k-mesh for the non-self-consistent bands) on 16 vCPUs (Intel Xeon).", "pymatgen, Ewald sums of magnetic dipoles: 2 s on 4 vCPUs (AMD EPYC).", "Together these used 69 vCPU-minutes."]}}